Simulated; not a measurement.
{"fragment": "Mo(C6H6)2", "formula": "MoC12H12", "abbreviations": {"C6H6": "benzene, C6H6"}, "face": "tetragonal MoSi₂(110)", "about": "Part of a network of reactions for the thermal atomic layer deposition of MoSi2 on itself. The slab was cut from the crystal at rev-vdW-DF2's lattice (a = 3.215, c = 7.867 Å), and is 6.8 Å thick, with its lowest 50% of atoms held and Mo and Si outermost. In rev-vdW-DF2 its surface energy is 8% above that of the lowest face that was tried, (112), at chemical potentials midway between those of the film's equilibria with its two neighbouring solids. In rev-vdW-DF2's tests of this slab with Cl, CO and an adatom, a finer k-mesh than the energies' moved an energy of adsorption by up to 0.005 eV (0.2%), a wider cell (where the site was the same) by 0.007 eV (0.3%), and more held layers by 0.04 eV (2.1%), where the percentages are of those energies' mean size. The film is taken to be this form of the crystal, though it may grow in another, or be amorphous.", "method": "Plane-wave PAW DFT. rev-vdW-DF2 made the structures and vibrations, from starts that learned potentials proposed, and r²SCAN+rVV10, optB88-vdW and RPBE are single points on those structures. optB88-vdW is close kin to rev-vdW-DF2, so their agreement shows little, and RPBE has no dispersion, so it binds large fragments too weakly. A star marks what is adsorbed. Each fragment is alone in its cell on a clean face, where a film that grows is crowded and rough. Energies are electronic, with no zero-point energy unless they say so. The slab is Mo36Si72, with its lowest 54 atoms held, in a cell of 1.61 nm² by 27.5 Å, with a dipole correction. Its k-mesh is 2×2 shifted for structures and 3×3 shifted for energies, which are extrapolated from a Gaussian smearing of 0.2 eV. Each energy had a search for lower electronic states. rev-vdW-DF2's also tested for a magnet, and the other methods have spin only where it found one. Free molecules and solids were relaxed in rev-vdW-DF2 too, in cells and meshes of their own, and each method has one cutoff for them and the slab. Atoms count as bonded within 1.22 times the sum of their covalent radii plus 0.1 Å, and hollows of different stacking aren't told apart. Wavenumbers are with the slab held still, so by the reduced mass the stretch of a bond to one of its atoms is too low, by up to about half where that atom is much the lighter.", "search": "The learned potential PET-MAD relaxed 112 starts, which were made by bringing the free molecule down onto the face, so a form that lies behind a barrier isn't among them. It then tried 96 changes to the lowest. Another learned potential relaxed 144 more starts. DFT relaxed 4 of the proposed structures. Its metal stayed off the slab. ", "known_errors": ["Against 9 binding energies of H, O and small molecules on Ru, Rh and Ir, derived from measurements, the mean absolute error was 0.33 eV (29% of the mean size) in rev-vdW-DF2, 0.49 (43%) in r²SCAN+rVV10, 0.33 (29%) in optB88-vdW and 0.29 (25%) in RPBE. In rev-vdW-DF2, all of them were too strong. RPBE's error is mostly that of NH₃ and two alkanes, which it binds too weakly or not at all. In rev-vdW-DF2, 7 differences between them of over 0.2 eV (0.61 on average) were 25% off, and 100% had the right sign. So rev-vdW-DF2 missed our pass mark (0.2 eV and 25%, with differences under 50% off and 85% right in sign). Trends between faces are barely tested. No measured case had a halogen, a precursor or a large ligand, or was on Mo or a compound.", "In all 26 whole reactions that were checked against tabulated enthalpies (of metal halides, carbonyls and RuO₄), all four methods put the way from the gaseous precursor to the film too far uphill, by a mean 1.6 to 1.9 eV a molecule (47% to 57% of the mean size). Their spread doesn't show this error, and how it's shared among the steps is unknown.", "A random 75 early fragments were searched again, about three times as hard and from another seed. In rev-vdW-DF2 that found a state over 0.1 eV lower (3% of a mean formation energy) in 6 of them, by at most 0.8 eV. The larger ones among them had had about 50 to 65 starts on PET-MAD, where later ones have 112."], "adsorption_energy_eV": {"reaction": "Mo(C6H6)2(g) → Mo(C6H6)2*", "rev-vdW-DF2": -0.92, "r²SCAN+rVV10": -0.98, "optB88-vdW": -0.99, "RPBE": 0.3, "range": "1.29 eV, 162% of their mean size (0.07 eV without RPBE)", "signs": "differ, but only by RPBE's"}, "formation_energy_eV": {"reaction": "Mo(solid) + 12 CH4(g) → Mo(C6H6)2* + 18 H2(g)", "rev-vdW-DF2": 13.27, "r²SCAN+rVV10": 15.02, "optB88-vdW": 13.14, "RPBE": 16.13, "range": "2.99 eV, 21% of their mean size (1.88 eV without RPBE)", "signs": "agree"}, "desorption": {"about": "Whole, by detailed balance with an ideal gas, assuming that every collision sticks with no barrier, on 15 sites a nm². It may react sooner. The adsorbate's atoms vibrate harmonically on a rigid slab, with imaginary modes and those under 50 cm⁻¹ raised to that, which understates the entropy of what is loosely bound.", "°C": [200, 300, 400], "rev-vdW-DF2_zero_point_change_on_adsorbing_eV": 0.02, "free_energy_of_adsorption_at_10_Pa_eV": {"rev-vdW-DF2": [0.33, 0.57, 0.81], "r²SCAN+rVV10": [0.27, 0.52, 0.76], "optB88-vdW": [0.26, 0.5, 0.74]}, "log10_rate_constant_per_s": {"rev-vdW-DF2": [7.2, 8.7, 9.7], "r²SCAN+rVV10": [6.6, 8.2, 9.3], "optB88-vdW": [6.4, 8.1, 9.2], "range": [0.8, 0.6, 0.5]}, "unbound_at_this_structure_or_too_weakly_bound_for_a_rate_in": ["RPBE"]}, "in_rev-vdW-DF2": {"bonded": "no bond to the slab", "bonds_to_the_slab_Å": "none, and the nearest contact is 2.85 Å", "own_bonds_Å": {"Mo1–C2": 2.29, "Mo1–C4": 2.29, "C2–C4": 1.44, "Mo1–C6": 2.25, "C4–C6": 1.44, "Mo1–C8": 2.29, "C6–C8": 1.42, "Mo1–C10": 2.29, "C8–C10": 1.42, "Mo1–C12": 2.25, "C2–C12": 1.44, "C10–C12": 1.42, "Mo1–C14": 2.29, "Mo1–C16": 2.28, "C14–C16": 1.42, "Mo1–C18": 2.28, "C16–C18": 1.43, "Mo1–C20": 2.29, "C18–C20": 1.42, "Mo1–C22": 2.28, "C20–C22": 1.42, "Mo1–C24": 2.27, "C14–C24": 1.42, "C22–C24": 1.43}, "bader_charge_e": 0.1, "bader_charges_e": {"Mo1": 1.05, "C2": -0.18, "C4": -0.18, "C6": -0.13, "C8": -0.11, "C10": -0.11, "C12": -0.13, "C14": -0.1, "C16": -0.11, "C18": -0.11, "C20": -0.1, "C22": -0.12, "C24": -0.12}, "work_function_eV": {"clean": 4.45, "with_it": 3.54}, "largest_move_of_a_slab_atom_Å": 0.07, "wavenumbers_cm-1": "23 30 39 48 48 59 63 134 135 283 345 352 355 356 364 412 422 442 452 571 581 587 613 614 618 769 772 815 816 822 823 843 846 881 894 895 907 936 960 973 975 981 987 990 993 1098 1101 1113 1121 1124 1126 1298 1310 1351 1377 1391 1394 1415 1417 1431 1434 1475 1482 3060 3063 3069 3073 3075 3077 3081 3081 3087 3088 3090 3093", "poses_and_their_eV_above_it_on_the_structures_mesh": [["no bond to the slab", 0.0], ["no bond to the slab", 0.02]], "structure_Å": "Mo1 0.00 0.00 4.76; C2 1.00 0.22 2.72; H3 1.96 0.72 2.60; C4 -0.21 1.00 2.72; H5 -0.16 2.08 2.60; C6 -1.45 0.39 3.09; H7 -2.37 0.98 3.09; C8 -1.50 -1.01 3.36; H9 -2.45 -1.48 3.61; C10 -0.30 -1.78 3.36; H11 -0.34 -2.84 3.61; C12 0.95 -1.17 3.09; H13 1.87 -1.76 3.09; C14 -0.89 1.24 6.47; H15 -1.80 1.84 6.43; C16 0.35 1.82 6.09; H17 0.40 2.86 5.79; C18 1.53 1.02 6.10; H19 2.49 1.46 5.81; C20 1.46 -0.35 6.49; H21 2.36 -0.96 6.48; C22 0.21 -0.93 6.83; H23 0.16 -1.99 7.09; C24 -0.97 -0.14 6.82; H25 -1.94 -0.58 7.07"}, "run_times": ["a search for a fragment's poses with the learned potential PET-MAD (133 atoms): 1,230 s on 16 vCPUs (AMD EPYC).", "relaxations with a learned potential, and not DFT (133 atoms): 36 s on one shared H100.", "rev-vdW-DF2 relaxation of a slab, 5 runs (108 to 133 atoms): 53 to 1,275 s each on 16 vCPUs (Intel Xeon).", "rev-vdW-DF2 single point on a slab, with a search for lower electronic states, 3 runs (108 to 133 atoms): 44 to 1,613 s each on 16 vCPUs (AMD EPYC, Intel Xeon).", "r²SCAN+rVV10 single point on a slab, with a search for lower electronic states, 2 runs (108 to 133 atoms): 384 to 633 s each on 16 vCPUs (Intel Xeon).", "optB88-vdW single point on a slab, with a search for lower electronic states, 2 runs (108 to 133 atoms): 117 to 124 s each on 16 vCPUs (Intel Xeon).", "RPBE single point on a slab, with a search for lower electronic states, 2 runs (108 to 133 atoms): 115 to 194 s each on 16 vCPUs (Intel Xeon).", "rev-vdW-DF2 force constants of an adsorbate by finite differences in the DFT code, 5 runs (133 atoms): 705 to 1,369 s each on 16 vCPUs (AMD EPYC, Intel Xeon)."]}